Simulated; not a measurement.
{"formula": "AgGa3Al", "space_group": "Pmma", "property": "Bader charges", "method": {"name": "r²SCAN, with Bader's analysis of the density", "program": "our DFT code", "known_error": "In our tests on over 100 crystals, our DFT code's and VASP's mean charges of an element differed by 0.01 e in the median, and by about 0.3 e at most, in perchlorates, where our DFT code's match a calculation with all the electrons."}, "notes": ["Sites are numbered by element in the order of the structure's list, and are given only where an element's atoms differ by 0.05 e or more.", "A Bader charge is not an oxidation state: in a salt it's usually smaller, and in an alloy it also counts how the atoms share the space.", "Our own script averages the atoms' charges, and gives any maximum of the density on a bond between two like atoms of a non-metal or metalloid to those atoms.", "Electrons between the atoms, as in an electride, count as an atom's unless the density has a maximum there."], "values": {"mean_charges_e": {"Ag": -0.18, "Ga": -0.28, "Al": 1.02}, "charges_of_unlike_sites_e": {"Ga1": -0.4, "Ga2": -0.22}, "mean_basin_volumes_Å3": {"Ag": 19.4, "Ga": 19.3, "Al": 12.7}}, "structure": {"cell": {"a": 10.498, "b": 2.852, "c": 6.013}, "sites": [["Ag", "2a", 0, 0, 0], ["Ga", "2f", 0.25, 0.5, 0.0094], ["Ga", "4j", 0.0959, 0.5, 0.6491], ["Al", "2e", 0.25, 0, 0.3808]], "relaxed_in": "r²SCAN", "starting_structure": "a calculated one from the Alexandria database"}, "ground_state": {"method": "r²SCAN", "program": "our DFT code", "energy_above_hull_meV_per_atom": 102, "magnetic_order": "none"}, "run_times": {"this_property": ["Our DFT code, r²SCAN single point with Bader charges (10 atoms, 504 k-points): 65 s on 4 vCPUs (Intel Xeon)."]}}